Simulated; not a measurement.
{"formula": "TlTi5Se8", "space_group": "C2/m", "property": "orbital make-up of the electronic states", "method": {"name": "r²SCAN, with Löwdin's projections of the states", "program": "our DFT code", "known_error": "In our tests on 61 crystals, our DFT code and VASP agreed within 0.05 eV on a centre and 1 point on a share nine times in ten, but another choice of orbitals often changes a share by 10 to 60% of itself, and typically moves a centre by 0.1 eV, or by 0.3 for an early metal's d and 0.7 for a metal's p."}, "notes": ["Our DFT code projects the states on free atoms' orbitals, made orthogonal by Löwdin's method, and our own script averages over energy, so counts and shares are approximate.", "A shell's centre is the mean energy of the middle 80% of its filled states, over all its element's atoms, and its marks are the means around their 10% and 90% points. Its count includes its share of the bonds, so a formally empty shell has one too.", "Energies are from the Fermi level, and states are counted down to −17 eV. A shell may have gaps between its marks, so its centre is a mean and needn't be a level. Weight in a distant band can pull a mark far out, and the centre too.", "Densities of states are of both spins, and are converged to about 5%, except beside narrow peaks and in dips. Those at the Fermi level are averaged over about 0.1 eV, so beside a steep edge they take in its tail.", "The rest of the states lies in shells that aren't named, such as most elements' outer s, or in no orbital, as between the atoms. Most metals' empty p shells aren't projected on, so their neighbours' counts and shares take in part of that weight.", "These states are calculated without spin–orbit coupling, which would split Se 4p and Tl 6p.", "The remaining notes are on the crystal's structure and ground state.", "Without a U, r²SCAN can turn an insulating sulfide or selenide with moments into a metal, as r²SCAN did GaV₄S₈ in our tests, though most such metals had no gap in HSE06 either.", "r²SCAN can give a metal moments that are too large, or that the real one lacks, and can choose the wrong order."], "caution": "The crystal's structure or ground state is in some doubt; see the notes after the results.", "values": {"filled_shells": {"Tl 6s": {"electrons_per_atom": 1.9, "centre_eV": -5.93, "lower_mark_eV": -7.4, "upper_mark_eV": -3.2}, "Tl 6p": {"electrons_per_atom": 0.9, "centre_eV": null, "lower_mark_eV": null, "upper_mark_eV": -1.8}, "Ti 3d": {"electrons_per_atom": 2.8, "centre_eV": -2.66, "lower_mark_eV": -6.8, "upper_mark_eV": -0.3}, "Se 4p": {"electrons_per_atom": 4.6, "centre_eV": -3.76, "lower_mark_eV": -5.6, "upper_mark_eV": -2.2}}, "states_at_the_fermi_level_per_eV_per_atom": 0.35, "mean_states_per_eV_per_atom_in_ranges_from_the_fermi_level": {"−1.5 to 0 eV": 0.27, "−0.3 to 0 eV": 0.43, "0 to 0.3 eV": 0.62, "0 to 1.5 eV": 0.96}, "shares_at_the_fermi_level_percent": {"Ti 3d": 84, "Se 4p": 10, "Tl 6p": 2, "the rest": 4}, "states_at_the_fermi_level_per_eV_per_atom_of_its_element": {"Tl 6s": 0.006, "Tl 6p": 0.11, "Ti 3d": 0.81, "Se 4p": 0.059}}, "structure": {"cell": {"a": 18.874, "b": 3.624, "c": 9.179, "beta": 103.95}, "sites": [["Tl", "2a", 0, 0, 0], ["Ti", "2d", 0, 0.5, 0.5], ["Ti", "4i", 0.1505, 0, 0.4894], ["Ti", "4i", 0.2094, 0, 0.8519], ["Se", "4i", 0.0733, 0, 0.674], ["Se", "4i", 0.261, 0, 0.3425], ["Se", "4i", 0.3391, 0, 1.0021], ["Se", "4i", 0.4143, 0, 0.6831]], "relaxed_in": "r²SCAN", "starting_structure": "a measured one from the Crystallography Open Database"}, "ground_state": {"method": "r²SCAN", "program": "our DFT code", "energy_above_hull_meV_per_atom": 0, "magnetic_order": "ferromagnetic", "kind_of_order_is_decided_in_this_method": false}, "notes_on_the_results": {"notes": ["Part of Tl 6p lies far down, among the s bands, which pull its lower mark down to −14.0 eV, and can pull its centre too, which comes out at −6.27 eV, so neither is given as a value.", "Within 1.5 eV of the Fermi level the density of states, per eV and atom and averaged over about 0.1 eV, is highest (1.22) at +1.20 eV. Within 1.5 eV of the Fermi level it is lowest (0.070) at −1.20 eV.", "The remaining notes are on the crystal's structure and ground state.", "One compound that might be among its lowest competing phases, TlTi₁₂Se₁₆ (structure by analogy, space group P-1, with 29 atoms in its primitive cell), went uncalculated, so the energy above the hull may be too low.", "The magnetic order is undecided, since the lowest states are too close to rank with confidence."]}, "run_times": {"this_property": ["Our DFT code, r²SCAN single point with density of states, 2 runs (14 atoms, 2,888-point k-mesh for the density of states, spin-polarised): 4.8 min (400 k-points) and 8.7 min (1,350 k-points) on 16 vCPUs (AMD EPYC)."]}}